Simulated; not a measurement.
{"formula": "Y8CS3", "space_group": "R-3m", "property": "magnetic moments under pressure", "method": {"name": "r²SCAN+rVV10, from cells of slightly less and more volume with the shape and atoms relaxed, at 0 K", "program": "dft", "known_error": "In our tests of r²SCAN on three strongly magnetic metals, the net moment's fall with pressure was within 12% of the measured one in two of them, but three times too small in YFe₂, and in 29 crystals whose d ln m/d ln V was 1 or more, another meta-GGA found no magnetic order in half, and typically differed by a factor of two in the rest."}, "caution": "The crystal's structure or ground state is in some doubt; see the notes after the results.", "structure": {"cell": {"a": 7.559, "c": 18.341}, "sites": [["Y", "6c", 0, 0, 0.2478], ["Y", "18h", 0.1529, 0.8471, 0.0814], ["C", "3a", 0, 0, 0], ["S", "9e", 0.5, 0, 0]], "relaxed_in": "r²SCAN+rVV10", "starting_structure": "a calculated one from the Alexandria database"}, "values": {"log_moment_slope_with_log_volume": 1.33, "hydrostatic_bulk_modulus_GPa": 63.4}, "ground_state": {"method": "r²SCAN+rVV10", "program": "dft", "energy_above_hull_meV_per_atom": 56, "magnetic_order": "antiferromagnetic"}, "notes_on_the_results": {"notes": ["With 2% less and more volume (steps of 0.02 in ln V), and the shape and atoms relaxed, in the same magnetic order, the pressure changes by +1.32 and −1.22 GPa, which is a bulk modulus of 63.4 GPa. Each 1% of volume changes a by 0.32% and c by 0.35%.", "The integral of the spin density's size, which is 0.33 μB per atom, changes by −2.75% when squeezed and by +2.59% when stretched, so d ln m/d ln V is 1.33.", "The remaining notes are on the crystal's structure and ground state.", "Only some starts reach its moments, and DFT often gives such a metal moments that the real one lacks, so this one's may not be real."]}, "run_times": {"this_property": ["r²SCAN+rVV10 relaxation in a fixed cell, 5 runs (12 atoms, 7×7×7 k-mesh, spin-polarised): from 54 s (3 steps) to 89 s (4 steps) on 16 vCPUs (AMD EPYC), summing to 5.8 min."]}}